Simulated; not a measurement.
{"fragment": "Ni(C2H4)Cl", "formula": "NiC2H4Cl", "face": "Ni(111)", "about": "Part of a network of reactions for the thermal atomic layer deposition of Ni on itself. The slab was cut from the crystal at rev-vdW-DF2's lattice (a = 3.497 Å), and is 6.1 Å thick, with its lowest 50% of atoms held. It's a magnet in rev-vdW-DF2, with up to 0.7 μB on an atom, and the learned potentials that proposed its structures take no spin. In rev-vdW-DF2's tests of this slab with Cl, CO and an adatom, a finer k-mesh than the energies' moved an energy of adsorption by up to 0.01 eV (0.8%), a wider cell (where the site was the same) by 0.007 eV (0.4%), and more held layers by 0.01 eV (0.6%), where the percentages are of those energies' mean size. r²SCAN+rVV10 makes the clean slab a stronger magnet than rev-vdW-DF2 does (0.81 μB an atom against 0.65), and can stand apart on it: counted from CH₄ and H₂, it puts a C atom 0.48 eV higher, against at most 0.13 on the pure metals without spin.", "method": "Plane-wave PAW DFT. rev-vdW-DF2 made the structures and vibrations, from starts that learned potentials proposed, and r²SCAN+rVV10, optB88-vdW and RPBE are single points on those structures. optB88-vdW is close kin to rev-vdW-DF2, so their agreement shows little, and RPBE has no dispersion, so it binds large fragments too weakly. A star marks what is adsorbed. Each fragment is alone in its cell on a clean face, where a film that grows is crowded and rough. Energies are electronic, with no zero-point energy unless they say so. The slab is Ni64, with its lowest 32 atoms held, in a cell of 0.85 nm² by 22.5 Å, with a dipole correction. Its k-mesh is 2×2 shifted for structures and 3×3 shifted for energies, which are extrapolated from a Gaussian smearing of 0.2 eV. Each energy had a search for lower electronic states. rev-vdW-DF2's also tested for a magnet, and the other methods have spin only where it found one. Free molecules and solids were relaxed in rev-vdW-DF2 too, in cells and meshes of their own, and each method has one cutoff for them and the slab. Atoms count as bonded within 1.22 times the sum of their covalent radii plus 0.1 Å, and hollows of different stacking aren't told apart. Wavenumbers are with the slab held still, so by the reduced mass the stretch of a bond to one of its atoms is too low, by up to about half where that atom is much the lighter.", "search": "The learned potential PET-MAD relaxed 112 starts, which were made by docking it at random sites. It then tried 64 changes to the lowest. Another learned potential relaxed 144 more starts. DFT relaxed 5 of the proposed structures.", "known_errors": ["Against 9 binding energies of H, O and small molecules on Ru, Rh and Ir, derived from measurements, the mean absolute error was 0.33 eV (29% of the mean size) in rev-vdW-DF2, 0.49 (43%) in r²SCAN+rVV10, 0.33 (29%) in optB88-vdW and 0.29 (25%) in RPBE. In rev-vdW-DF2, all of them were too strong. RPBE's error is mostly that of NH₃ and two alkanes, which it binds too weakly or not at all. In rev-vdW-DF2, 7 differences between them of over 0.2 eV (0.61 on average) were 25% off, and 100% had the right sign. So rev-vdW-DF2 missed our pass mark (0.2 eV and 25%, with differences under 50% off and 85% right in sign). Trends between faces are barely tested. No measured case had a halogen, a precursor or a large ligand, or was on Mo or a compound.", "In all 26 whole reactions that were checked against tabulated enthalpies (of metal halides, carbonyls and RuO₄), all four methods put the way from the gaseous precursor to the film too far uphill, by a mean 1.6 to 1.9 eV a molecule (47% to 57% of the mean size). Their spread doesn't show this error, and how it's shared among the steps is unknown.", "A random 75 early fragments were searched again, about three times as hard and from another seed. In rev-vdW-DF2 that found a state over 0.1 eV lower (3% of a mean formation energy) in 6 of them, by at most 0.8 eV. The larger ones among them had had about 50 to 65 starts on PET-MAD, where later ones have 112."], "first_starts_that_became_something_else_on_PET-MAD": {"Ni(CH2CH)Cl* + H*": 18, "NiHCl* + CH2CH*": 1}, "formation_energy_eV": {"reaction": "Ni(solid) + 2 CH4(g) + HCl(g) → Ni(C2H4)Cl* + 2.5 H2(g)", "rev-vdW-DF2": 0.68, "r²SCAN+rVV10": 0.6, "optB88-vdW": 0.59, "RPBE": 1.72, "range": "1.13 eV, 126% of their mean size (0.09 eV without RPBE)", "signs": "agree"}, "in_rev-vdW-DF2": {"bonded": "Ni to 3 Ni; Cl to 3 Ni", "bonds_to_the_slab_Å": {"Ni1–Ni(s)": [2.35, 2.38, 2.43], "Cl8–Ni(s)": [2.33, 2.42, 2.42]}, "own_bonds_Å": {"Ni1–C2": 2.01, "C2–H3": 1.09, "C2–H4": 1.09, "Ni1–C5": 2.0, "C2–C5": 1.4, "C5–H6": 1.09, "C5–H7": 1.09, "Ni1–Cl8": 2.33}, "bader_charge_e": -0.25, "bader_charges_e": {"Ni1": 0.32, "C2": -0.12, "H3": 0.04, "H4": 0.04, "C5": -0.13, "H6": 0.04, "H7": 0.04, "Cl8": -0.48}, "work_function_eV": {"clean": 5.33, "with_it": 4.71}, "d_band_centre_of_the_bonded_atoms_when_clean_eV": -1.46, "moment_of_the_cell_μB": {"clean": 41.45, "with_it": 41.7}, "largest_move_of_a_slab_atom_Å": 0.08, "wavenumbers_cm-1": "56 63 78 94 109 122 165 177 198 404 425 563 785 895 899 911 1182 1224 1407 1488 3008 3016 3081 3105", "poses_and_their_eV_above_it_on_the_structures_mesh": [["Ni to 3 Ni; Cl to 3 Ni", 0.0], ["Ni to 3 Ni; C to 1 Ni; C to 3 Ni; Cl to 1 Ni", 0.01], ["Ni to 3 Ni; C to 3 Ni; C to 1 Ni; Cl to 1 Ni", 0.05], ["Ni to 3 Ni; C to 1 Ni; C to 3 Ni; Cl to 1 Ni", 0.06], ["Ni to 3 Ni; C to 1 Ni; C to 3 Ni; Cl to 1 Ni", 0.08]], "structure_Å": "Ni1 0.00 0.00 1.90; C2 1.03 -1.23 3.11; H3 0.46 -2.16 3.20; H4 2.06 -1.34 2.76; C5 0.63 -0.08 3.79; H6 -0.26 -0.08 4.42; H7 1.32 0.75 3.96; Cl8 -1.18 2.01 1.91; Ni(s) -1.29 0.57 -0.02; Ni(s) -0.02 -1.56 0.03; Ni(s) 1.25 0.59 0.00; Ni(s) -2.53 2.76 0.05; Ni(s) 0.01 2.76 0.06"}, "run_times": ["a search for a fragment's poses with the learned potential PET-MAD (72 atoms): 1,145 s on 16 vCPUs (Intel Xeon).", "relaxations with a learned potential, and not DFT (72 atoms): 25 s on one shared H100.", "rev-vdW-DF2 relaxation of a slab, 6 runs (64 to 72 atoms): 78 to 540 s each on 16 vCPUs (AMD EPYC, Intel Xeon).", "rev-vdW-DF2 single point on a slab, with a search for lower electronic states, 4 runs (64 to 72 atoms): 145 to 720 s each on 16 vCPUs (AMD EPYC, Intel Xeon).", "r²SCAN+rVV10 single point on a slab, with a search for lower electronic states, 2 runs (64 to 72 atoms): 550 to 777 s each on 16 vCPUs (Intel Xeon).", "optB88-vdW single point on a slab, with a search for lower electronic states, 2 runs (64 to 72 atoms): 158 to 369 s each on 16 vCPUs (AMD EPYC, Intel Xeon).", "RPBE single point on a slab, with a search for lower electronic states, 2 runs (64 to 72 atoms): 238 to 316 s each on 16 vCPUs (Intel Xeon).", "rev-vdW-DF2 force constants of an adsorbate by finite differences in the DFT code, 2 runs (72 atoms): 936 to 1,398 s each on 16 vCPUs (Intel Xeon)."]}